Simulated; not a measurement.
{"material": "amorphous Nb₀.₆Sc₀.₄O₂.₁ on 4H-SiC", "family": "amorphous insulators on GaN and silicon carbide", "design": {"channel": "4H-SiC", "host": "Nb", "guest": "Sc", "share": 0.4, "nitrogen": 0}, "what": "one periodic stack of amorphous Nb₀.₆Sc₀.₄O₂.₁ and 4H-SiC(0001), with two interfaces", "formula": "Nb18Sc12C120H24O75Si120", "method": "Quenched from the melt with the learned potential PET-MAD, and partly relaxed in r²SCAN with the channel's inner planes held. The barriers use this stack's line-up, HSE06 edges for the channel, and dielectric-dependent PBE0 edges for the vibrating glass. The channel is two mirrored halves, whose backs are capped with hydrogen and face each other across a gap.", "check_against_measurements": {"summary": "Barriers for holes were compared with 18 photoemission values from three groups, mostly of simple oxides on GaN. A change of insulator within one group's values was 0.63 eV off, against 1.03 eV for predicting no change, but among the metal oxides alone it was hardly better than predicting no change. Barriers for electrons failed the same check (1.6 eV off, no better than no change), and oxynitrides, the interface's own dipole and the other properties are unchecked.", "properties": {"barrier for holes": {"bar": "missed, with an error in a change of 0.63 eV, where 0.5 was allowed and predicting no change gives 1.03", "least_change_taken_as_resolved": "0.65 eV"}}, "failed": {"barrier for electrons": "an error in a change of 1.63 eV, against a bar of 0.50 and 1.60 for predicting no change"}}, "known_limit": "Against 12 measured cases on GaN and SiC, ten of this method's conduction edges were within about 0.8 eV, as often high as low. MgO's was about 3 eV too low, and that of an oxide of Al and Ti 1.5 eV too high. So a change in the barrier for electrons between insulators was no better than predicting none.", "caveats": ["By our own rule, a cell is partly crystallised if its cations' strongest Bragg peak is over half a perfect crystal's. Glassy ones have 0.15 to 0.4 of it, and some lie between.", "The hybrid's gaps of these glasses can miss those of real films by about 2 eV either way. Silica's is 9.9 eV against a measured 8.9 (Afanas'ev and Stesmans, 2000), and MgO's barriers on GaN are 2.3 eV for holes and 0.1 for electrons, against a measured 1.2 and 2.8 (Supardan and colleagues, 2019)."], "quench_ps": 14.1, "partly_crystallised": false, "strongest_bragg_peak_of_the_cations": 0.426, "barriers_ev": {"electrons": -0.233, "holes": 2.396}, "r2scan_gap_at_one_k_point_ev": 2.051, "largest_force_left_ev_angstrom": 0.138, "structure_from_learned_potential": {"lattice_angstrom": [[9.228, 5.328, 0.0], [-9.228, 5.328, 0.0], [0.0, 0.0, 46.535]], "sites_fractional": [["Si", 0.9976, 0.4988, 0.5895], ["Si", 0.1644, 0.8337, 0.5899], ["Si", 0.9972, 0.0004, 0.5897], ["Si", 0.1681, 0.3338, 0.5904], ["Si", 0.3333, 0.6649, 0.5897], ["Si", 0.3318, 0.1662, 0.5884], ["Si", 0.4991, 0.5007, 0.5894], ["Si", 0.6623, 0.8353, 0.5888], ["Si", 0.4946, 0.9999, 0.5895], ["Si", 0.6673, 0.3324, 0.5893], ["Si", 0.8302, 0.6718, 0.5883], ["Si", 0.8333, 0.1664, 0.5883], ["C", 0.1655, 0.6659, 0.5766], ["C", 0.3305, 0.9995, 0.5753], ["C", 0.1647, 0.1667, 0.5761], ["C", 0.3317, 0.499, 0.5755], ["C", 0.4962, 0.8343, 0.5756], ["C", 0.5005, 0.3333, 0.5761], ["C", 0.6634, 0.6688, 0.5753], ["C", 0.8316, 0.9997, 0.5754], ["C", 0.6646, 0.1648, 0.5757], ["C", 0.8319, 0.502, 0.5759], ["C", 0.9997, 0.8358, 0.5754], ["C", 0.0008, 0.334, 0.576], ["Si", 0.1664, 0.6664, 0.5354], ["Si", 0.3327, 0.9996, 0.5349], ["Si", 0.1662, 0.1666, 0.5352], ["Si", 0.3327, 0.4997, 0.5351], ["Si", 0.4991, 0.8334, 0.535], ["Si", 0.5003, 0.3334, 0.5352], ["Si", 0.6659, 0.6671, 0.5349], ["Si", 0.8331, 0.9998, 0.5349], ["Si", 0.666, 0.166, 0.535], ["Si", 0.8331, 0.5003, 0.5351], ["Si", 0.0003, 0.8341, 0.535], ["Si", 0.0007, 0.3338, 0.5351], ["C", 0.1667, 0.5, 0.5214], ["C", 0.3333, 0.8333, 0.5214], ["C", 0.1667, 1.0, 0.5214], ["C", 0.3333, 0.3333, 0.5214], ["C", 0.5, 0.6667, 0.5214], ["C", 0.5, 0.1667, 0.5214], ["C", 0.6667, 0.5, 0.5214], ["C", 0.8333, 0.8333, 0.5214], ["C", 0.6667, 1.0, 0.5214], ["C", 0.8333, 0.3333, 0.5214], ["C", 0.0, 0.6667, 0.5214], ["C", 0.0, 0.1667, 0.5214], ["Si", 0.1667, 0.5, 0.4807], ["Si", 0.3333, 0.8333, 0.4807], ["Si", 0.1667, 1.0, 0.4807], ["Si", 0.3333, 0.3333, 0.4807], ["Si", 0.5, 0.6667, 0.4807], ["Si", 0.5, 0.1667, 0.4807], ["Si", 0.6667, 0.5, 0.4807], ["Si", 0.8333, 0.8333, 0.4807], ["Si", 0.6667, 1.0, 0.4807], ["Si", 0.8333, 0.3333, 0.4807], ["Si", 0.0, 0.6667, 0.4807], ["Si", 0.0, 0.1667, 0.4807], ["C", 0.1667, 0.6667, 0.4671], ["C", 0.3333, 0.0, 0.4671], ["C", 0.1667, 0.1667, 0.4671], ["C", 0.3333, 0.5, 0.4671], ["C", 0.5, 0.8333, 0.4671], ["C", 0.5, 0.3333, 0.4671], ["C", 0.6667, 0.6667, 0.4671], ["C", 0.8333, 0.0, 0.4671], ["C", 0.6667, 0.1667, 0.4671], ["C", 0.8333, 0.5, 0.4671], ["C", 0.0, 0.8333, 0.4671], ["C", 0.0, 0.3333, 0.4671], ["Si", 0.1667, 0.6667, 0.4266], ["Si", 0.3333, 0.0, 0.4266], ["Si", 0.1667, 0.1667, 0.4266], ["Si", 0.3333, 0.5, 0.4266], ["Si", 0.5, 0.8333, 0.4266], ["Si", 0.5, 0.3333, 0.4266], ["Si", 0.6667, 0.6667, 0.4266], ["Si", 0.8333, 0.0, 0.4266], ["Si", 0.6667, 0.1667, 0.4266], ["Si", 0.8333, 0.5, 0.4266], ["Si", 0.0, 0.8333, 0.4266], ["Si", 0.0, 0.3333, 0.4266], ["C", 1.0, 0.5, 0.4132], ["C", 0.1667, 0.8333, 0.4132], ["C", 0.0, 0.0, 0.4132], ["C", 0.1667, 0.3333, 0.4132], ["C", 0.3333, 0.6667, 0.4132], ["C", 0.3333, 0.1667, 0.4132], ["C", 0.5, 0.5, 0.4132], ["C", 0.6667, 0.8333, 0.4132], ["C", 0.5, 1.0, 0.4132], ["C", 0.6667, 0.3333, 0.4132], ["C", 0.8333, 0.6667, 0.4132], ["C", 0.8333, 0.1667, 0.4132], ["Si", 1.0, 0.5, 0.3725], ["Si", 0.1667, 0.8333, 0.3725], ["Si", 0.0, 0.0, 0.3725], ["Si", 0.1667, 0.3333, 0.3725], ["Si", 0.3333, 0.6667, 0.3725], ["Si", 0.3333, 0.1667, 0.3725], ["Si", 0.5, 0.5, 0.3725], ["Si", 0.6667, 0.8333, 0.3725], ["Si", 0.5, 1.0, 0.3725], ["Si", 0.6667, 0.3333, 0.3725], ["Si", 0.8333, 0.6667, 0.3725], ["Si", 0.8333, 0.1667, 0.3725], ["C", 0.1667, 0.6667, 0.3589], ["C", 0.3333, 0.0, 0.3589], ["C", 0.1667, 0.1667, 0.3589], ["C", 0.3333, 0.5, 0.3589], ["C", 0.5, 0.8333, 0.3589], ["C", 0.5, 0.3333, 0.3589], ["C", 0.6667, 0.6667, 0.3589], ["C", 0.8333, 0.0, 0.3589], ["C", 0.6667, 0.1667, 0.3589], ["C", 0.8333, 0.5, 0.3589], ["C", 0.0, 0.8333, 0.3589], ["C", 0.0, 0.3333, 0.3589], ["H", 0.1667, 0.6667, 0.3359], ["H", 0.3333, 0.0, 0.3359], ["H", 0.1667, 0.1667, 0.3359], ["H", 0.3333, 0.5, 0.3359], ["H", 0.5, 0.8333, 0.3359], ["H", 0.5, 0.3333, 0.3359], ["H", 0.6667, 0.6667, 0.3359], ["H", 0.8333, 0.0, 0.3359], ["H", 0.6667, 0.1667, 0.3359], ["H", 0.8333, 0.5, 0.3359], ["H", 0.0, 0.8333, 0.3359], ["H", 0.0, 0.3333, 0.3359], ["Si", 0.0037, 0.5032, 0.9995], ["Si", 0.1692, 0.8392, 0.0], ["Si", 0.0039, 0.0056, 0.0], ["Si", 0.1666, 0.3384, 0.9992], ["Si", 0.3375, 0.6716, 0.9995], ["Si", 0.3361, 0.1713, 0.0005], ["Si", 0.5032, 0.5023, 0.0], ["Si", 0.6673, 0.8379, 1.0], ["Si", 0.5026, 0.0035, 0.0007], ["Si", 0.6668, 0.3358, 0.9996], ["Si", 0.8359, 0.6714, 0.9993], ["Si", 0.8373, 0.1741, 0.9994], ["C", 0.1698, 0.6715, 0.0127], ["C", 0.3359, 0.0041, 0.0135], ["C", 0.1697, 0.1724, 0.0133], ["C", 0.3356, 0.5036, 0.0126], ["C", 0.5013, 0.837, 0.014], ["C", 0.5019, 0.3363, 0.014], ["C", 0.6683, 0.6705, 0.013], ["C", 0.8356, 0.0045, 0.0127], ["C", 0.6685, 0.1701, 0.0134], ["C", 0.835, 0.5028, 0.0125], ["C", 0.0024, 0.8374, 0.0136], ["C", 0.0023, 0.3376, 0.0139], ["Si", 0.1672, 0.6675, 0.0537], ["Si", 0.3337, 0.0006, 0.0541], ["Si", 0.1672, 0.1678, 0.0539], ["Si", 0.3336, 0.5005, 0.0536], ["Si", 0.5001, 0.8338, 0.0542], ["Si", 0.5003, 0.3338, 0.0542], ["Si", 0.6669, 0.6673, 0.0538], ["Si", 0.8337, 0.0008, 0.0537], ["Si", 0.6671, 0.1674, 0.054], ["Si", 0.8336, 0.5003, 0.0535], ["Si", 0.0004, 0.8339, 0.054], ["Si", 0.0003, 0.3339, 0.054], ["C", 0.1667, 0.5, 0.0675], ["C", 0.3333, 0.8333, 0.0675], ["C", 0.1667, 1.0, 0.0675], ["C", 0.3333, 0.3333, 0.0675], ["C", 0.5, 0.6667, 0.0675], ["C", 0.5, 0.1667, 0.0675], ["C", 0.6667, 0.5, 0.0675], ["C", 0.8333, 0.8333, 0.0675], ["C", 0.6667, 1.0, 0.0675], ["C", 0.8333, 0.3333, 0.0675], ["C", 0.0, 0.6667, 0.0675], ["C", 0.0, 0.1667, 0.0675], ["Si", 0.1667, 0.5, 0.1082], ["Si", 0.3333, 0.8333, 0.1082], ["Si", 0.1667, 1.0, 0.1082], ["Si", 0.3333, 0.3333, 0.1082], ["Si", 0.5, 0.6667, 0.1082], ["Si", 0.5, 0.1667, 0.1082], ["Si", 0.6667, 0.5, 0.1082], ["Si", 0.8333, 0.8333, 0.1082], ["Si", 0.6667, 1.0, 0.1082], ["Si", 0.8333, 0.3333, 0.1082], ["Si", 0.0, 0.6667, 0.1082], ["Si", 0.0, 0.1667, 0.1082], ["C", 0.1667, 0.6667, 0.1218], ["C", 0.3333, 0.0, 0.1218], ["C", 0.1667, 0.1667, 0.1218], ["C", 0.3333, 0.5, 0.1218], ["C", 0.5, 0.8333, 0.1218], ["C", 0.5, 0.3333, 0.1218], ["C", 0.6667, 0.6667, 0.1218], ["C", 0.8333, 0.0, 0.1218], ["C", 0.6667, 0.1667, 0.1218], ["C", 0.8333, 0.5, 0.1218], ["C", 0.0, 0.8333, 0.1218], ["C", 0.0, 0.3333, 0.1218], ["Si", 0.1667, 0.6667, 0.1623], ["Si", 0.3333, 0.0, 0.1623], ["Si", 0.1667, 0.1667, 0.1623], ["Si", 0.3333, 0.5, 0.1623], ["Si", 0.5, 0.8333, 0.1623], ["Si", 0.5, 0.3333, 0.1623], ["Si", 0.6667, 0.6667, 0.1623], ["Si", 0.8333, 0.0, 0.1623], ["Si", 0.6667, 0.1667, 0.1623], ["Si", 0.8333, 0.5, 0.1623], ["Si", 0.0, 0.8333, 0.1623], ["Si", 0.0, 0.3333, 0.1623], ["C", 1.0, 0.5, 0.1757], ["C", 0.1667, 0.8333, 0.1757], ["C", 0.0, 0.0, 0.1757], ["C", 0.1667, 0.3333, 0.1757], ["C", 0.3333, 0.6667, 0.1757], ["C", 0.3333, 0.1667, 0.1757], ["C", 0.5, 0.5, 0.1757], ["C", 0.6667, 0.8333, 0.1757], ["C", 0.5, 1.0, 0.1757], ["C", 0.6667, 0.3333, 0.1757], ["C", 0.8333, 0.6667, 0.1757], ["C", 0.8333, 0.1667, 0.1757], ["Si", 1.0, 0.5, 0.2164], ["Si", 0.1667, 0.8333, 0.2164], ["Si", 0.0, 0.0, 0.2164], ["Si", 0.1667, 0.3333, 0.2164], ["Si", 0.3333, 0.6667, 0.2164], ["Si", 0.3333, 0.1667, 0.2164], ["Si", 0.5, 0.5, 0.2164], ["Si", 0.6667, 0.8333, 0.2164], ["Si", 0.5, 1.0, 0.2164], ["Si", 0.6667, 0.3333, 0.2164], ["Si", 0.8333, 0.6667, 0.2164], ["Si", 0.8333, 0.1667, 0.2164], ["C", 0.1667, 0.6667, 0.23], ["C", 0.3333, 0.0, 0.23], ["C", 0.1667, 0.1667, 0.23], ["C", 0.3333, 0.5, 0.23], ["C", 0.5, 0.8333, 0.23], ["C", 0.5, 0.3333, 0.23], ["C", 0.6667, 0.6667, 0.23], ["C", 0.8333, 0.0, 0.23], ["C", 0.6667, 0.1667, 0.23], ["C", 0.8333, 0.5, 0.23], ["C", 0.0, 0.8333, 0.23], ["C", 0.0, 0.3333, 0.23], ["H", 0.1667, 0.6667, 0.253], ["H", 0.3333, 0.0, 0.253], ["H", 0.1667, 0.1667, 0.253], ["H", 0.3333, 0.5, 0.253], ["H", 0.5, 0.8333, 0.253], ["H", 0.5, 0.3333, 0.253], ["H", 0.6667, 0.6667, 0.253], ["H", 0.8333, 0.0, 0.253], ["H", 0.6667, 0.1667, 0.253], ["H", 0.8333, 0.5, 0.253], ["H", 0.0, 0.8333, 0.253], ["H", 0.0, 0.3333, 0.253], ["O", 0.0162, 0.0131, 0.9649], ["O", 0.0453, 0.2576, 0.9134], ["Nb", 0.5258, 0.6981, 0.711], ["O", 0.9685, 0.9293, 0.751], ["O", 0.5346, 0.5359, 0.6836], ["O", 0.6596, 0.9983, 0.9156], ["O", 0.5018, 0.002, 0.9646], ["O", 0.3536, 0.9216, 0.7937], ["Sc", 0.9826, 0.8382, 0.9396], ["O", 0.9451, 0.0009, 0.6833], ["O", 0.0986, 0.736, 0.6813], ["O", 0.8179, 0.03, 0.859], ["O", 0.3995, 0.5, 0.731], ["Sc", 0.8089, 0.8566, 0.653], ["O", 0.8227, 0.2911, 0.7263], ["O", 0.0702, 0.2522, 0.7413], ["O", 0.4779, 0.9951, 0.6252], ["O", 0.5499, 0.731, 0.9079], ["O", 0.215, 0.1221, 0.7843], ["O", 0.4961, 0.1726, 0.9212], ["O", 0.1758, 0.8586, 0.9645], ["O", 0.312, 0.1855, 0.7311], ["O", 0.6505, 0.3258, 0.9643], ["Sc", 0.0305, 0.8783, 0.7026], ["Nb", 0.7371, 0.9028, 0.8907], ["O", 0.6324, 0.8314, 0.6806], ["O", 0.988, 0.3002, 0.6757], ["O", 0.4669, 0.2076, 0.6799], ["O", 0.9557, 0.7028, 0.9048], ["O", 0.63, 0.8143, 0.7501], ["Sc", 0.1482, 0.1844, 0.9361], ["O", 0.3809, 0.9098, 0.6773], ["O", 0.413, 0.7846, 0.7283], ["Nb", 0.5023, 0.8141, 0.9373], ["O", 0.833, 0.4661, 0.6746], ["O", 0.3311, 0.157, 0.6237], ["O", 0.7414, 0.7371, 0.8685], ["O", 0.9847, 0.0042, 0.6252], ["O", 0.1588, 0.83, 0.625], ["Nb", 0.8111, 0.2969, 0.6505], ["O", 0.9829, 0.493, 0.6251], ["O", 0.8445, 0.6851, 0.9647], ["O", 0.1837, 0.018, 0.6726], ["O", 0.7614, 0.8328, 0.8013], ["Sc", 0.9797, 0.663, 0.6457], ["Sc", 0.6092, 0.1998, 0.7117], ["O", 0.2061, 0.8398, 0.8671], ["Sc", 0.3556, 0.4931, 0.6511], ["O", 0.1776, 0.3326, 0.6259], ["O", 0.3463, 0.3237, 0.9184], ["O", 0.3406, 0.1728, 0.9646], ["O", 0.0179, 0.5037, 0.9647], ["O", 0.6822, 0.3187, 0.6245], ["Nb", 0.3722, 0.797, 0.8209], ["O", 0.4962, 0.5008, 0.6239], ["O", 0.21, 0.6273, 0.839], ["O", 0.8397, 0.1767, 0.6237], ["O", 0.7128, 0.5848, 0.7776], ["Nb", 0.3294, 0.0004, 0.9357], ["O", 0.9039, 0.566, 0.8556], ["O", 0.5051, 0.0716, 0.7439], ["O", 0.7015, 0.6893, 0.7214], ["O", 0.9504, 0.1162, 0.8008], ["O", 0.5504, 0.881, 0.8409], ["Nb", 0.7672, 0.7496, 0.7621], ["O", 0.6569, 0.8467, 0.624], ["Nb", 0.7971, 0.6107, 0.8821], ["O", 0.3471, 0.6627, 0.625], ["O", 0.5101, 0.4887, 0.9648], ["Nb", 0.026, 0.4047, 0.9298], ["Nb", 0.0549, 0.1134, 0.7697], ["O", 0.6874, 0.1569, 0.6747], ["Sc", 0.0906, 0.1553, 0.658], ["O", 0.649, 0.8395, 0.965], ["Nb", 0.1064, 0.6527, 0.8697], ["Nb", 0.404, 0.3561, 0.7096], ["Sc", 0.3131, 0.0344, 0.7583], ["Nb", 0.7487, 0.9797, 0.8188], ["O", 0.3615, 0.8607, 0.9192], ["O", 0.9092, 0.6582, 0.7278], ["O", 0.8387, 0.1909, 0.9646], ["Sc", 0.689, 0.1814, 0.9379], ["O", 0.6682, 0.0454, 0.7932], ["O", 0.2078, 0.8707, 0.7289], ["O", 0.1564, 0.3378, 0.9641], ["O", 0.8627, 0.7295, 0.6759], ["O", 0.356, 0.6835, 0.9641], ["Nb", 0.0039, 0.3454, 0.7149], ["Sc", 0.4866, 0.8336, 0.651], ["O", 0.609, 0.3893, 0.7201], ["O", 0.8334, 0.6914, 0.6232], ["Nb", 0.3558, 0.0556, 0.6556], ["O", 0.4232, 0.7207, 0.7929], ["O", 0.6457, 0.4721, 0.9051], ["Sc", 0.5147, 0.9061, 0.7643], ["O", 0.8452, 0.3486, 0.9164], ["O", 0.261, 0.3186, 0.6808], ["O", 0.3561, 0.6511, 0.6814], ["Nb", 0.7663, 0.5629, 0.7023], ["O", 0.1322, 0.5622, 0.9035], ["Nb", 0.5113, 0.3633, 0.9354], ["O", 0.8794, 0.9213, 0.9132], ["O", 0.1775, 0.0079, 0.9191], ["O", 0.1188, 0.5453, 0.7193], ["Nb", 0.2427, 0.7434, 0.7048]]}, "structure_after_r2scan": {"lattice_angstrom": [[9.228, 5.328, 0.0], [-9.228, 5.328, 0.0], [0.0, 0.0, 46.535]], "sites_fractional": [["Si", 0.9968, 0.4959, 0.5892], ["Si", 0.1644, 0.8312, 0.5897], ["Si", 0.9952, 0.9966, 0.5896], ["Si", 0.1658, 0.33, 0.5899], ["Si", 0.3324, 0.6619, 0.5894], ["Si", 0.3304, 0.1631, 0.588], ["Si", 0.4975, 0.4976, 0.5893], ["Si", 0.6622, 0.8326, 0.5887], ["Si", 0.4938, 0.9963, 0.5892], ["Si", 0.6663, 0.3298, 0.589], ["Si", 0.8298, 0.6681, 0.5886], ["Si", 0.8326, 0.164, 0.5878], ["C", 0.1649, 0.6637, 0.5765], ["C", 0.33, 0.9969, 0.5752], ["C", 0.1633, 0.1634, 0.576], ["C", 0.3304, 0.4962, 0.5754], ["C", 0.4961, 0.8315, 0.5756], ["C", 0.4996, 0.3308, 0.5761], ["C", 0.6633, 0.666, 0.5756], ["C", 0.8306, 0.9974, 0.5753], ["C", 0.6638, 0.1624, 0.5757], ["C", 0.831, 0.4993, 0.5759], ["C", 0.9988, 0.8327, 0.5756], ["C", 0.9996, 0.3315, 0.5757], ["Si", 0.1663, 0.666, 0.5353], ["Si", 0.3325, 0.999, 0.5348], ["Si", 0.1658, 0.1659, 0.5351], ["Si", 0.3325, 0.4992, 0.535], ["Si", 0.4992, 0.833, 0.5349], ["Si", 0.5002, 0.333, 0.5351], ["Si", 0.6659, 0.6666, 0.535], ["Si", 0.8329, 0.9994, 0.5348], ["Si", 0.6658, 0.1655, 0.5349], ["Si", 0.8328, 0.5, 0.5351], ["Si", 0.0001, 0.8336, 0.535], ["Si", 0.0006, 0.3334, 0.535], ["C", 0.1667, 0.5, 0.5214], ["C", 0.3333, 0.8333, 0.5214], ["C", 0.1667, 1.0, 0.5214], ["C", 0.3333, 0.3333, 0.5214], ["C", 0.5, 0.6667, 0.5214], ["C", 0.5, 0.1667, 0.5214], ["C", 0.6667, 0.5, 0.5214], ["C", 0.8333, 0.8333, 0.5214], ["C", 0.6667, 1.0, 0.5214], ["C", 0.8333, 0.3333, 0.5214], ["C", 0.0, 0.6667, 0.5214], ["C", 0.0, 0.1667, 0.5214], ["Si", 0.1667, 0.5, 0.4807], ["Si", 0.3333, 0.8333, 0.4807], ["Si", 0.1667, 1.0, 0.4807], ["Si", 0.3333, 0.3333, 0.4807], ["Si", 0.5, 0.6667, 0.4807], ["Si", 0.5, 0.1667, 0.4807], ["Si", 0.6667, 0.5, 0.4807], ["Si", 0.8333, 0.8333, 0.4807], ["Si", 0.6667, 1.0, 0.4807], ["Si", 0.8333, 0.3333, 0.4807], ["Si", 0.0, 0.6667, 0.4807], ["Si", 0.0, 0.1667, 0.4807], ["C", 0.1667, 0.6667, 0.4671], ["C", 0.3333, 0.0, 0.4671], ["C", 0.1667, 0.1667, 0.4671], ["C", 0.3333, 0.5, 0.4671], ["C", 0.5, 0.8333, 0.4671], ["C", 0.5, 0.3333, 0.4671], ["C", 0.6667, 0.6667, 0.4671], ["C", 0.8333, 0.0, 0.4671], ["C", 0.6667, 0.1667, 0.4671], ["C", 0.8333, 0.5, 0.4671], ["C", 0.0, 0.8333, 0.4671], ["C", 0.0, 0.3333, 0.4671], ["Si", 0.1667, 0.6667, 0.4266], ["Si", 0.3333, 0.0, 0.4266], ["Si", 0.1667, 0.1667, 0.4266], ["Si", 0.3333, 0.5, 0.4266], ["Si", 0.5, 0.8333, 0.4266], ["Si", 0.5, 0.3333, 0.4266], ["Si", 0.6667, 0.6667, 0.4266], ["Si", 0.8333, 0.0, 0.4266], ["Si", 0.6667, 0.1667, 0.4266], ["Si", 0.8333, 0.5, 0.4266], ["Si", 0.0, 0.8333, 0.4266], ["Si", 0.0, 0.3333, 0.4266], ["C", 1.0, 0.5, 0.4132], ["C", 0.1667, 0.8333, 0.4132], ["C", 0.0, 0.0, 0.4132], ["C", 0.1667, 0.3333, 0.4132], ["C", 0.3333, 0.6667, 0.4132], ["C", 0.3333, 0.1667, 0.4132], ["C", 0.5, 0.5, 0.4132], ["C", 0.6667, 0.8333, 0.4132], ["C", 0.5, 1.0, 0.4132], ["C", 0.6667, 0.3333, 0.4132], ["C", 0.8333, 0.6667, 0.4132], ["C", 0.8333, 0.1667, 0.4132], ["Si", 1.0, 0.5, 0.3725], ["Si", 0.1667, 0.8333, 0.3725], ["Si", 0.0, 0.0, 0.3725], ["Si", 0.1667, 0.3333, 0.3725], ["Si", 0.3333, 0.6667, 0.3725], ["Si", 0.3333, 0.1667, 0.3725], ["Si", 0.5, 0.5, 0.3725], ["Si", 0.6667, 0.8333, 0.3725], ["Si", 0.5, 1.0, 0.3725], ["Si", 0.6667, 0.3333, 0.3725], ["Si", 0.8333, 0.6667, 0.3725], ["Si", 0.8333, 0.1667, 0.3725], ["C", 0.1667, 0.6667, 0.3589], ["C", 0.3333, 0.0, 0.3589], ["C", 0.1667, 0.1667, 0.3589], ["C", 0.3333, 0.5, 0.3589], ["C", 0.5, 0.8333, 0.3589], ["C", 0.5, 0.3333, 0.3589], ["C", 0.6667, 0.6667, 0.3589], ["C", 0.8333, 0.0, 0.3589], ["C", 0.6667, 0.1667, 0.3589], ["C", 0.8333, 0.5, 0.3589], ["C", 0.0, 0.8333, 0.3589], ["C", 0.0, 0.3333, 0.3589], ["H", 0.1667, 0.6667, 0.3359], ["H", 0.3333, 0.0, 0.3359], ["H", 0.1667, 0.1667, 0.3359], ["H", 0.3333, 0.5, 0.3359], ["H", 0.5, 0.8333, 0.3359], ["H", 0.5, 0.3333, 0.3359], ["H", 0.6667, 0.6667, 0.3359], ["H", 0.8333, 0.0, 0.3359], ["H", 0.6667, 0.1667, 0.3359], ["H", 0.8333, 0.5, 0.3359], ["H", 0.0, 0.8333, 0.3359], ["H", 0.0, 0.3333, 0.3359], ["Si", 0.0034, 0.5009, 0.9993], ["Si", 0.1688, 0.8365, 0.0003], ["Si", 0.0034, 0.0028, 0.0], ["Si", 0.1662, 0.3358, 0.9992], ["Si", 0.3368, 0.6688, 0.9997], ["Si", 0.3359, 0.169, 0.0005], ["Si", 0.503, 0.4997, 0.0001], ["Si", 0.6668, 0.8353, 0.0001], ["Si", 0.5025, 0.0006, 0.0007], ["Si", 0.6665, 0.3331, 0.9997], ["Si", 0.8354, 0.6688, 0.9994], ["Si", 0.8374, 0.172, 0.9994], ["C", 0.1694, 0.6691, 0.0126], ["C", 0.336, 0.0021, 0.0134], ["C", 0.1693, 0.1701, 0.0132], ["C", 0.3353, 0.5012, 0.0125], ["C", 0.501, 0.8346, 0.014], ["C", 0.5016, 0.334, 0.0139], ["C", 0.668, 0.6683, 0.0129], ["C", 0.8353, 0.0024, 0.0125], ["C", 0.6685, 0.1676, 0.0133], ["C", 0.8349, 0.5005, 0.0124], ["C", 0.0021, 0.8353, 0.0136], ["C", 0.0022, 0.3356, 0.0138], ["Si", 0.167, 0.667, 0.0537], ["Si", 0.3338, 0.0003, 0.0542], ["Si", 0.1671, 0.1675, 0.0539], ["Si", 0.3335, 0.5, 0.0537], ["Si", 0.5, 0.8334, 0.0543], ["Si", 0.5002, 0.3333, 0.0542], ["Si", 0.6668, 0.6669, 0.0538], ["Si", 0.8336, 0.0004, 0.0536], ["Si", 0.667, 0.1668, 0.0539], ["Si", 0.8335, 0.4998, 0.0535], ["Si", 0.0002, 0.8335, 0.054], ["Si", 0.0002, 0.3335, 0.054], ["C", 0.1667, 0.5, 0.0675], ["C", 0.3333, 0.8333, 0.0675], ["C", 0.1667, 1.0, 0.0675], ["C", 0.3333, 0.3333, 0.0675], ["C", 0.5, 0.6667, 0.0675], ["C", 0.5, 0.1667, 0.0675], ["C", 0.6667, 0.5, 0.0675], ["C", 0.8333, 0.8333, 0.0675], ["C", 0.6667, 1.0, 0.0675], ["C", 0.8333, 0.3333, 0.0675], ["C", 0.0, 0.6667, 0.0675], ["C", 0.0, 0.1667, 0.0675], ["Si", 0.1667, 0.5, 0.1082], ["Si", 0.3333, 0.8333, 0.1082], ["Si", 0.1667, 1.0, 0.1082], ["Si", 0.3333, 0.3333, 0.1082], ["Si", 0.5, 0.6667, 0.1082], ["Si", 0.5, 0.1667, 0.1082], ["Si", 0.6667, 0.5, 0.1082], ["Si", 0.8333, 0.8333, 0.1082], ["Si", 0.6667, 1.0, 0.1082], ["Si", 0.8333, 0.3333, 0.1082], ["Si", 0.0, 0.6667, 0.1082], ["Si", 0.0, 0.1667, 0.1082], ["C", 0.1667, 0.6667, 0.1218], ["C", 0.3333, 0.0, 0.1218], ["C", 0.1667, 0.1667, 0.1218], ["C", 0.3333, 0.5, 0.1218], ["C", 0.5, 0.8333, 0.1218], ["C", 0.5, 0.3333, 0.1218], ["C", 0.6667, 0.6667, 0.1218], ["C", 0.8333, 0.0, 0.1218], ["C", 0.6667, 0.1667, 0.1218], ["C", 0.8333, 0.5, 0.1218], ["C", 0.0, 0.8333, 0.1218], ["C", 0.0, 0.3333, 0.1218], ["Si", 0.1667, 0.6667, 0.1623], ["Si", 0.3333, 0.0, 0.1623], ["Si", 0.1667, 0.1667, 0.1623], ["Si", 0.3333, 0.5, 0.1623], ["Si", 0.5, 0.8333, 0.1623], ["Si", 0.5, 0.3333, 0.1623], ["Si", 0.6667, 0.6667, 0.1623], ["Si", 0.8333, 0.0, 0.1623], ["Si", 0.6667, 0.1667, 0.1623], ["Si", 0.8333, 0.5, 0.1623], ["Si", 0.0, 0.8333, 0.1623], ["Si", 0.0, 0.3333, 0.1623], ["C", 1.0, 0.5, 0.1757], ["C", 0.1667, 0.8333, 0.1757], ["C", 0.0, 0.0, 0.1757], ["C", 0.1667, 0.3333, 0.1757], ["C", 0.3333, 0.6667, 0.1757], ["C", 0.3333, 0.1667, 0.1757], ["C", 0.5, 0.5, 0.1757], ["C", 0.6667, 0.8333, 0.1757], ["C", 0.5, 1.0, 0.1757], ["C", 0.6667, 0.3333, 0.1757], ["C", 0.8333, 0.6667, 0.1757], ["C", 0.8333, 0.1667, 0.1757], ["Si", 1.0, 0.5, 0.2164], ["Si", 0.1667, 0.8333, 0.2164], ["Si", 0.0, 0.0, 0.2164], ["Si", 0.1667, 0.3333, 0.2164], ["Si", 0.3333, 0.6667, 0.2164], ["Si", 0.3333, 0.1667, 0.2164], ["Si", 0.5, 0.5, 0.2164], ["Si", 0.6667, 0.8333, 0.2164], ["Si", 0.5, 1.0, 0.2164], ["Si", 0.6667, 0.3333, 0.2164], ["Si", 0.8333, 0.6667, 0.2164], ["Si", 0.8333, 0.1667, 0.2164], ["C", 0.1667, 0.6667, 0.23], ["C", 0.3333, 0.0, 0.23], ["C", 0.1667, 0.1667, 0.23], ["C", 0.3333, 0.5, 0.23], ["C", 0.5, 0.8333, 0.23], ["C", 0.5, 0.3333, 0.23], ["C", 0.6667, 0.6667, 0.23], ["C", 0.8333, 0.0, 0.23], ["C", 0.6667, 0.1667, 0.23], ["C", 0.8333, 0.5, 0.23], ["C", 0.0, 0.8333, 0.23], ["C", 0.0, 0.3333, 0.23], ["H", 0.1667, 0.6667, 0.253], ["H", 0.3333, 0.0, 0.253], ["H", 0.1667, 0.1667, 0.253], ["H", 0.3333, 0.5, 0.253], ["H", 0.5, 0.8333, 0.253], ["H", 0.5, 0.3333, 0.253], ["H", 0.6667, 0.6667, 0.253], ["H", 0.8333, 0.0, 0.253], ["H", 0.6667, 0.1667, 0.253], ["H", 0.8333, 0.5, 0.253], ["H", 0.0, 0.8333, 0.253], ["H", 0.0, 0.3333, 0.253], ["O", 0.0167, 0.008, 0.9649], ["O", 0.0383, 0.2405, 0.9143], ["Nb", 0.519, 0.6739, 0.7099], ["O", 0.9639, 0.9202, 0.7476], ["O", 0.5094, 0.5184, 0.6811], ["O", 0.6607, 0.9884, 0.9156], ["O", 0.5011, 0.9955, 0.9645], ["O", 0.3587, 0.8993, 0.7938], ["Sc", 0.9834, 0.8309, 0.9403], ["O", 0.9359, 0.9848, 0.6827], ["O", 0.0918, 0.724, 0.6833], ["O", 0.8101, 0.9991, 0.8582], ["O", 0.394, 0.4785, 0.7302], ["Sc", 0.8026, 0.8367, 0.6529], ["O", 0.816, 0.2919, 0.7248], ["O", 0.0559, 0.233, 0.7411], ["O", 0.4754, 0.9871, 0.625], ["O", 0.5475, 0.7198, 0.9085], ["O", 0.2149, 0.1086, 0.7798], ["O", 0.4961, 0.1653, 0.9214], ["O", 0.1757, 0.8538, 0.9646], ["O", 0.3559, 0.1774, 0.7291], ["O", 0.6493, 0.319, 0.9644], ["Sc", 0.0311, 0.8788, 0.7031], ["Nb", 0.7343, 0.8855, 0.8914], ["O", 0.6271, 0.814, 0.6805], ["O", 0.9807, 0.2824, 0.6759], ["O", 0.4608, 0.1946, 0.6766], ["O", 0.9624, 0.6973, 0.9057], ["O", 0.6286, 0.7836, 0.748], ["Sc", 0.1515, 0.1778, 0.9366], ["O", 0.3773, 0.8993, 0.6773], ["O", 0.406, 0.7578, 0.7288], ["Nb", 0.501, 0.807, 0.9377], ["O", 0.8525, 0.4626, 0.6746], ["O", 0.3261, 0.1495, 0.6233], ["O", 0.7487, 0.7169, 0.8706], ["O", 0.9789, 0.9939, 0.625], ["O", 0.1616, 0.828, 0.6252], ["Nb", 0.8068, 0.2893, 0.6499], ["O", 0.983, 0.4883, 0.6248], ["O", 0.8433, 0.6802, 0.9649], ["O", 0.1756, 0.0055, 0.6723], ["O", 0.7665, 0.7974, 0.7991], ["Sc", 0.9846, 0.6578, 0.6461], ["Sc", 0.5904, 0.1797, 0.7113], ["O", 0.2379, 0.8004, 0.8578], ["Sc", 0.3445, 0.4816, 0.6503], ["O", 0.1706, 0.3242, 0.6254], ["O", 0.3482, 0.318, 0.9182], ["O", 0.3403, 0.1687, 0.9645], ["O", 0.0175, 0.4992, 0.9644], ["O", 0.6815, 0.3162, 0.6245], ["Nb", 0.3641, 0.7653, 0.8212], ["O", 0.4912, 0.495, 0.6238], ["O", 0.2056, 0.5679, 0.837], ["O", 0.8391, 0.172, 0.6234], ["O", 0.6718, 0.5396, 0.7735], ["Nb", 0.3295, 0.9935, 0.936], ["O", 0.9169, 0.5461, 0.8566], ["O", 0.5139, 0.046, 0.744], ["O", 0.6915, 0.6532, 0.7185], ["O", 0.9501, 0.0846, 0.8021], ["O", 0.5453, 0.8411, 0.8388], ["Nb", 0.7604, 0.7096, 0.7595], ["O", 0.6569, 0.8405, 0.6241], ["Nb", 0.8081, 0.5932, 0.8833], ["O", 0.3449, 0.6579, 0.6247], ["O", 0.5098, 0.4846, 0.9648], ["Nb", 0.0243, 0.3905, 0.931], ["Nb", 0.0469, 0.0935, 0.7688], ["O", 0.6825, 0.1515, 0.6744], ["Sc", 0.0766, 0.1453, 0.6574], ["O", 0.6486, 0.8348, 0.9649], ["Nb", 0.1182, 0.6132, 0.8662], ["Nb", 0.4029, 0.3425, 0.7068], ["Sc", 0.3261, 0.0197, 0.759], ["Nb", 0.7509, 0.9411, 0.8178], ["O", 0.3603, 0.8542, 0.9189], ["O", 0.9084, 0.6532, 0.7351], ["O", 0.8402, 0.1888, 0.9644], ["Sc", 0.6882, 0.174, 0.9377], ["O", 0.6732, 0.0078, 0.7923], ["O", 0.2118, 0.861, 0.7296], ["O", 0.1559, 0.3334, 0.9639], ["O", 0.8612, 0.7134, 0.6778], ["O", 0.3543, 0.6786, 0.9642], ["Nb", 0.9955, 0.3324, 0.7148], ["Sc", 0.4854, 0.8251, 0.6508], ["O", 0.617, 0.3844, 0.715], ["O", 0.8353, 0.6838, 0.6238], ["Nb", 0.3447, 0.04, 0.6539], ["O", 0.4071, 0.6872, 0.7916], ["O", 0.6548, 0.4648, 0.9075], ["Sc", 0.5106, 0.8725, 0.7647], ["O", 0.8465, 0.3402, 0.9161], ["O", 0.2484, 0.2976, 0.6808], ["O", 0.348, 0.6415, 0.6806], ["Nb", 0.7934, 0.5514, 0.7046], ["O", 0.1372, 0.5404, 0.9026], ["Nb", 0.5119, 0.3577, 0.9361], ["O", 0.8794, 0.9105, 0.9136], ["O", 0.1795, 0.002, 0.9189], ["O", 0.1144, 0.5317, 0.7183], ["Nb", 0.2446, 0.7339, 0.7048]]}, "definitions": "The barrier for holes is the channel's valence edge less the insulator's, and that for electrons is the insulator's conduction edge less the channel's. By our own rule, the glass's valence edge passes over one filled level for every 20 anions, which in oxides usually puts it 0.2 to 0.7 eV under the highest, and with nitrogen can put it further. Its conduction edge passes over up to as many empty levels that are spread over fewer than ten atoms.", "run_times": ["r²SCAN and HSE06 on the channel's crystal (8 atoms): 8 s on 16 vCPUs (Intel Xeon).", "melt, quench and vibrations of the glass with PET-MAD, 6 runs (99 atoms): 2,027 to 2,210 s each on 4 vCPUs (AMD EPYC).", "r²SCAN relaxation of the glass in the DFT code, 6 runs (99 atoms): 274 to 519 s each on 16 vCPUs (AMD EPYC, Intel Xeon).", "levels of the glass in the DFT code, once with HSE06 and twice with dielectric-dependent PBE0, 6 runs (99 atoms): 221 to 609 s each on 16 vCPUs (AMD EPYC, Intel Xeon).", "melt and quench of the insulator on the channel with PET-MAD, 10 runs (273 atoms): 717 to 2,547 s each on 16 vCPUs (AMD EPYC, Intel Xeon).", "r²SCAN relaxation of the stack in the DFT code, 10 runs (369 atoms): 213 to 732 s each on 16 vCPUs (AMD EPYC, Intel Xeon)."]}